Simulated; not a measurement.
{"property": "migration barrier of a dopant or an impurity", "host": "TiC", "host_structure": "rock-salt", "guest": "Ga", "defect": "Ga on a site of Ti, paired with a vacancy of Ti", "definition": "The highest point of the lowest path that was found on which the guest can travel without end in at least one direction, counted from the defect's lowest form (a form is a relaxed local minimum). As for diffusion in equilibrium, the path needn't pass through that form, though a guest that starts there has to get out of it first. In r²SCAN that form isn't the plain pair here, but the same atoms rearranged: Ga on a site of Ti, with a site of C empty 2.2 Å from its own, and a host atom on another element's site. Only paths on which the vacancy stays within 4.4 Å of the guest's site count, so the path has any way that the vacancy needs round the guest as well as their exchange. At most one host atom may be on a site of another element, and it has to stay near the guest. It leaves out the energy to form the vacancy.", "method": "Plane-wave PAW DFT in our DFT code, on the host's r²SCAN lattice, with the supercell fixed and all atoms free. Forms were relaxed from many starts and joined by climbing-image elastic bands, in r²SCAN at 420 eV, in 128 sites with 2×2×2 k-points. In all it took 75 relaxations and 87 bands in r²SCAN. r²SCAN's barrier is from single points on the deciding structures, at 520 eV with 4×4×4 k-points. It has no spin polarisation. There is no zero-point, thermal, spin–orbit or added dispersion term.", "known_errors": "r²SCAN missed 10 measured activation energies of solutes in Cu and Al by 0.23 eV on average (at worst 0.56 too low). No other host was checked. The search can miss a lower form or path. A second one, with other random starts and twice the effort, moved 3 of 97 barriers by over 0.1 eV. VASP, on the same structures, came within 0.02 eV of 18 r²SCAN barriers of closed-shell defects in hosts with a gap, on average, and 0.11 at worst.", "doubts": ["The C atoms round a vacancy of Ti can bond to each other in many ways, of which a search meets only some. A missed form would make this barrier too low, and a missed path too high. Going by like guests in r²SCAN, those errors could reach about 1 and 2 eV.", "Some of these results are doubtful; see the notes after them."], "migration_barrier_eV": {"r2SCAN": 7.01}, "r2SCAN_barrier_is_for_travel": "in all three dimensions", "directions": {"about": "These are r²SCAN's as relaxed, and those by extent count from form A. Directions and planes are in the conventional cell, and stand for their equivalents, which together may span more dimensions than one path does. All but the lowest had a lighter search, and so are upper bounds.", "r2SCAN_barriers_by_extent_of_travel_eV": {"in all three dimensions": 7.02}}, "path": {"about": "Structures and energies here are r²SCAN's as relaxed, before the final single points, and energies count from form A. A letter stands for all of a form's copies by symmetry, and a hop may be taken either way. Up to five of the lowest forms are listed, with those on the path. Other atoms than those named may lie well off their sites. In this host, C atoms can leave their sites and bond to each other inside the vacancy of Ti, which a form's words don't show, so one that reads as the plain pair may not be.", "forms": {"A": {"r2SCAN_energy_eV": 0.0, "is": "Ga on a site of Ti, with a site of C empty 2.2 Å from its own, and a host atom on another element's site. Nearest to the guest are 4 C at 2.09 to 2.14 Å."}, "B": {"r2SCAN_energy_eV": 0.71, "is": "Ga on a site of Ti, with a site of C empty 2.2 Å from its own, and a host atom on another element's site. Nearest to the guest are 4 C at 2.05 to 2.17 Å."}, "C": {"r2SCAN_energy_eV": 1.08, "is": "Ga on a site of Ti, with a site of C empty 2.2 Å from its own, and a host atom on another element's site. Nearest to the guest are 5 C at 2.09 to 2.24 Å."}, "D": {"r2SCAN_energy_eV": 1.51, "is": "Ga 0.4 Å from a site of Ti, with a site of C empty 2.2 Å from its own, and a host atom on another element's site. Nearest to the guest are 4 C at 1.88 to 2.03 Å."}, "E": {"r2SCAN_energy_eV": 1.53, "is": "Ga on a site of Ti, with a site of C empty 2.2 Å from its own, and a host atom on another element's site. Nearest to the guest are 5 C at 2.06 to 2.22 Å."}, "F": {"r2SCAN_energy_eV": 1.88, "is": "Ga on a site of Ti, with a site of Ti empty 3.1 Å from its own. Nearest to the guest are 4 C at 2.06 to 2.11 Å."}, "G": {"r2SCAN_energy_eV": 2.19, "is": "Ga on a site of Ti, with a site of Ti empty 3.1 Å from its own. Nearest to the guest are 4 C at 2.05 to 2.22 Å and 1 C at 2.44 Å."}, "H": {"r2SCAN_energy_eV": 2.24, "is": "Ga 0.4 Å from a site of Ti, with a site of Ti empty 3.1 Å from its own. Nearest to the guest are 4 C at 2.02 to 2.06 Å and 1 C at 2.52 Å."}, "I": {"r2SCAN_energy_eV": 3.36, "is": "Ga 0.5 Å from a site of Ti, with a site of Ti empty 3.1 Å from its own. Nearest to the guest are 4 C at 1.99 to 2.00 Å and 2 C at 2.31 to 2.44 Å."}, "J": {"r2SCAN_energy_eV": 3.58, "is": "Ga 0.6 Å from a site of Ti, with a site of Ti empty 3.1 Å from its own. Nearest to the guest are 4 C at 1.94 to 2.02 Å and 1 C at 2.38 Å."}}, "hops": [{"hop": 1, "between": ["A", "F"], "largest_moves": "C by 1.7 Å", "r2SCAN_energies_along_it_eV": [0.0, 0.31, 0.7, 0.73, 0.78, 0.95, 1.64, 2.48, 1.99, 1.88]}, {"hop": 2, "between": ["F", "G"], "largest_moves": "C by 1.3 Å and C by 1.3 Å", "r2SCAN_energies_along_it_eV": [1.88, 1.93, 2.23, 2.35, 2.29, 2.23, 2.19]}, {"hop": 3, "between": ["G", "H"], "largest_moves": "C by 0.6 Å and C by 0.5 Å", "r2SCAN_energies_along_it_eV": [2.19, 2.21, 2.34, 2.46, 2.28, 2.23]}, {"hop": 4, "between": ["B", "H"], "largest_moves": "C by 2.4 Å, C by 1.6 Å and C by 1.2 Å", "r2SCAN_energies_along_it_eV": [0.71, 1.14, 1.49, 1.52, 2.42, 2.67, 2.65, 3.01, 2.42, 2.27, 2.22]}, {"hop": 5, "between": ["D", "B"], "largest_moves": "Ga by 3.6 Å, C by 3.3 Å, C by 2.9 Å, C by 2.0 Å and C by 1.4 Å", "r2SCAN_energies_along_it_eV": [1.51, 2.6, 4.02, 5.25, 5.76, 5.32, 4.23, 3.47, 2.23, 1.48, 0.71]}, {"hop": 6, "between": ["H", "D"], "largest_moves": "C by 1.8 Å and C by 1.6 Å", "r2SCAN_energies_along_it_eV": [2.24, 2.29, 2.41, 3.03, 2.76, 2.56, 2.37, 1.85, 1.51]}, {"hop": 7, "between": ["A", "E"], "largest_moves": "C by 2.6 Å", "r2SCAN_energies_along_it_eV": [0.0, 0.38, 0.67, 1.21, 1.39, 1.57, 2.33, 1.67, 1.53]}, {"hop": 8, "between": ["E", "I"], "largest_moves": "C by 1.4 Å", "r2SCAN_energies_along_it_eV": [1.47, 2.04, 2.92, 3.39, 3.36]}, {"hop": 9, "between": ["J", "I"], "largest_moves": "Ti by 3.2 Å", "r2SCAN_energies_along_it_eV": [3.58, 4.56, 6.26, 7.02, 6.67, 5.83, 5.0, 3.71, 3.36], "is_the_highest": true}, {"hop": 10, "between": ["J", "I"], "largest_moves": "C by 1.8 Å and Ga by 0.7 Å", "r2SCAN_energies_along_it_eV": [3.58, 4.22, 4.55, 4.73, 4.28, 3.42]}], "a_sequence_of_hops_that_repeats": [1, 2, 3, 4, 5, 6, 3, 2, 1, 7, 8, 9, 10, 8, 7], "at_the_highest_saddle": "Nearest to the guest are 4 C at 1.97 to 2.00 Å and 1 C at 2.34 Å."}, "r2SCAN_as_relaxed_by_sites_in_the_supercell_eV": {"128": 7.01}, "structures": {"about": "The cells are the host's r²SCAN ones. The atoms are those within 4.5 Å of the guest, in Å from it, as r²SCAN relaxed them. The saddle needn't lie beside the lowest form.", "space_group": "Fm-3m (225)", "conventional_cell_ang": [[4.328, 0.0, 0.0], [0.0, 4.328, 0.0], [0.0, 0.0, 4.328]], "supercell_ang": [[0.0, 8.655, 8.655], [8.655, 0.0, 8.655], [8.655, 8.655, 0.0]], "lowest_form": ["Ga 0.00 0.00 0.00", "C 0.13 -2.09 -0.01", "C -2.09 0.14 0.00", "C 0.16 0.17 2.13", "C 0.16 0.16 -2.13", "Ti -2.04 -2.04 0.00", "Ti 0.13 -2.05 2.15", "Ti -2.05 0.13 -2.15", "Ti -2.06 0.13 2.15", "Ti 0.13 -2.05 -2.16", "Ti 2.27 -2.17 -0.01", "Ti -2.18 2.27 0.00", "Ti 0.11 2.27 2.24", "Ti 2.26 0.12 -2.25", "Ti 2.28 0.10 2.24", "Ti 0.10 2.29 -2.23", "C -2.04 -2.03 2.15", "C -2.04 -2.03 -2.16", "C 2.17 2.94 -0.57", "C 2.27 -2.03 2.13", "C 2.27 -2.02 -2.15", "C -2.03 2.28 2.14", "C -2.03 2.28 -2.14", "C 2.93 2.24 0.56", "C 2.33 2.24 1.89", "C 2.23 2.34 -1.92", "Ti 0.10 -4.23 -0.01", "Ti -4.23 0.11 0.00", "Ti 0.11 0.12 4.33", "Ti 0.11 0.12 -4.34"], "highest_saddle": ["Ga 0.00 0.00 0.00", "C -0.33 0.38 1.91", "C -0.33 -1.91 -0.36", "C 1.89 0.40 -0.41", "C -1.20 1.05 -1.20", "C -0.37 0.56 -2.24", "C -2.38 0.43 -0.49", "Ti 1.86 0.40 1.82", "Ti 1.88 -1.84 -0.36", "Ti -0.32 -1.88 1.86", "Ti 0.56 2.46 -1.41", "Ti -2.45 0.36 1.84", "Ti -2.48 -1.87 -0.36", "Ti -0.32 -1.86 -2.51", "C 1.84 -1.82 1.81", "Ti -0.29 2.51 1.95", "Ti 1.93 0.33 -2.53", "C -2.47 -1.82 1.80", "C 1.84 -1.80 -2.52", "C 1.80 2.51 1.88", "Ti -2.61 2.57 -0.40", "Ti -2.63 0.35 -2.63", "C -2.45 2.51 1.77", "C -2.48 -1.81 -2.52", "Ti -0.31 -3.99 -0.35", "Ti -0.31 0.33 4.00", "Ti 4.00 0.40 -0.35", "C 1.96 2.49 -2.62", "C -0.32 -3.99 1.83", "C 4.00 0.37 1.81", "C 1.85 0.34 3.98", "C -0.32 -1.84 4.00", "C 1.85 -3.99 -0.35", "C 4.01 -1.82 -0.36", "C -2.62 2.54 -2.54"]}, "notes_on_the_results": {"doubts": ["The search reached its limit of time before it had tried every likely hop, so a lower path is likelier than usual.", "In r²SCAN the search met a form with two or more host atoms on other elements' sites, 3.9 eV under the path's top. It doesn't follow such forms, and a path through them could be lower."]}, "warnings_in_any_run_including_those_set_aside": {"cutoff_below_recommended": "The cutoff of 420 eV is below the recommended 500 eV.", "neb_electronic_states": "The barrier may be based on energies from two different electronic states.", "neb_end_point": "The last end point is at least 0.048 eV higher than another geometry on the same side of the energy maximum, so the barrier from this end point is underestimated."}, "run_times": ["a stretch of the search, which is many r²SCAN relaxations and elastic bands, in our DFT code, 12 runs (127 atoms): 864 to 7,210 s each on 16 vCPUs (AMD EPYC).", "r²SCAN single point, at the higher cutoff and on the finer mesh, in our DFT code, 4 runs (127 atoms): 312 to 358 s each on 16 vCPUs (AMD EPYC)."]}